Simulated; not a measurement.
{"formula": "Mg2PSe", "space_group": "Cmmm", "property": "effective masses", "method": {"name": "r²SCAN without spin–orbit coupling or phonons, as the bare bands' conductivity masses, averaged over each edge's carriers at 300 K", "program": "The DFT code and BoltzTraP2 26.3.1", "known_error": "In our tests against HSE06 with spin–orbit coupling, r²SCAN's mean masses were 8% off for the electrons of 12 semiconductors and 13% off for the holes of nine, which were mostly too light."}, "notes": ["A carrier's mass is the harmonic mean over directions.", "The distance to the next band is the least at one k-point, among the states within 0.1 eV of the edge.", "Coordinates of k are in the reciprocal axes of the conventional cell.", "The remaining notes are on the crystal's structure and ground state.", "The gap in r²SCAN is typically 20 to 30% too narrow, by our tests."], "caution": "Some of these results are doubtful; see the notes after them.", "structure": {"cell": {"a": 7.556, "b": 10.117, "c": 4.446}, "sites": [["Mg", "4e", 0.25, 0.25, 0], ["Mg", "4h", 0.2145, 0, 0.5], ["P", "4g", 0.3553, 0, 0], ["Se", "4j", 0, 0.2025, 0.5]], "relaxed_in": "r²SCAN", "starting_structure": "a calculated one from the Alexandria database"}, "values": {"electron_mass_mₑ": 0.31, "electron_masses_by_direction_mₑ": {"along c": 0.2, "along b": 0.33, "along a": 0.58}, "electron_density_of_states_mass_mₑ": 0.51, "effective_density_of_conduction_states_at_300_K_per_cm3": 9.1e+18, "conduction_bottom_at": "near k = (0.34, 0, 0)", "distance_to_the_next_conduction_band_eV": 0.86, "hole_mass_mₑ": 0.89, "hole_masses_by_direction_mₑ": {"along c": 0.46, "along a": 0.96, "along b": 7.0}, "hole_density_of_states_mass_mₑ": 2.1, "effective_density_of_valence_states_at_300_K_per_cm3": 7.5e+19, "valence_top_at": "near k = (0.48, 0, 0)", "distance_to_the_next_valence_band_eV": 0.1}, "ground_state": {"method": "r²SCAN", "program": "dft", "energy_above_hull_meV_per_atom": 108, "magnetic_order": "none"}, "notes_on_the_results": {"notes": ["HSE06 puts the valence top at Γ, so the holes' masses may differ from these."]}, "run_times": {"this_property": ["r²SCAN single point with band energies, 2 runs (8 atoms, 54 k-points): 7 s (bands at 58 k-points) and 7 s (bands at 2 k-points) on 4 vCPUs (Intel Xeon).", "r²SCAN single point with band energies, 5 runs (8 atoms, 54 k-points): from 8 s (bands at 320 k-points) to 12 s (bands at 252 k-points) on 16 vCPUs (Intel Xeon), summing to 48 s.", "BoltzTraP2, band interpolation and Boltzmann transport (8 atoms, 3 bands, 804 irreducible k-points): 25 s on 4 vCPUs (Intel Xeon).", "Together these used 15 vCPU-minutes."]}}